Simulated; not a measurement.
{"formula": "BaCaSe2", "space_group": "P6_3/mmc", "property": "spin–orbit splittings at the band edges", "method": {"name": "r²SCAN with spin–orbit coupling", "program": "dft", "known_error": "In our tests on 11 semiconductors with no atom heavier than tellurium, r²SCAN's split-off energies were typically 5% under the measured ones (in Carrier and Wei, arXiv:cond-mat/0403409), while its gaps are usually too narrow, and its spin splittings have had only one test against measurement (Sakano et al., arXiv:1205.3005)."}, "notes": ["The bands, and so the gap, were made self-consistent with spin–orbit coupling, with no atom moved.", "The crystal has an inversion, which with time reversal keeps every level twofold, so no band's spins are split.", "The remaining notes are on the crystal's structure and ground state.", "The gap in r²SCAN+rVV10 is typically 20 to 30% too narrow, by our tests."], "structure": {"cell": {"a": 4.357, "c": 14.788}, "sites": [["Ba", "2c", "1/3", "2/3", 0.25], ["Ca", "2a", 0, 0, 0], ["Se", "4f", "1/3", "2/3", 0.6109]], "relaxed_in": "r²SCAN+rVV10", "starting_structure": "a calculated one from the Alexandria database"}, "values": {"r²SCAN_gap_without_the_coupling_eV": 2.14, "r²SCAN_gap_with_the_coupling_eV": 2.1, "valence_top_at": "Γ", "conduction_bottom_at": "M", "valence_spin_splitting_meV": 0, "valence_spin_splitting_coefficient_α_eV_Å": 0, "conduction_spin_splitting_meV": 0, "conduction_spin_splitting_coefficient_α_eV_Å": 0}, "ground_state": {"method": "r²SCAN+rVV10", "program": "dft", "energy_above_hull_meV_per_atom": 59, "magnetic_order": "none"}, "notes_on_the_results": {"notes": ["Without the coupling, neither edge is a threefold level that lies clear of the other bands, so no split-off energy is given."]}, "run_times": {"this_property": ["r²SCAN single point, 2 runs (8 atoms): 7 s (54 k-points) and 9 s (243 k-points) on 4 vCPUs (AMD EPYC).", "r²SCAN single point with band energies, 2 runs (8 atoms, 54 k-points): 6 s (bands at 8 k-points) and 13 s (bands at 47 k-points) on 4 vCPUs (AMD EPYC).", "r²SCAN+SOC single point with band energies (8 atoms, 54 k-points, with a search for the band edges over many further k-points): 9 s on 16 vCPUs (AMD EPYC).", "Together these used 4.7 vCPU-minutes."]}}